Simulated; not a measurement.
{"step": "cyclo[CCCH2CH2CHCHCHCH2]* + O* → cyclo[CCCH2CH2CCHCHCH2]* + OH*", "face": "Rh(211)", "about": "Part of a network of reactions for the thermal atomic layer deposition of Rh on itself. The slab was cut from the crystal at rev-vdW-DF2's lattice (a = 3.811 Å), and is 8.4 Å thick, with its lowest 50% of atoms held. It has (111) terraces three atoms wide, between (100) steps. In rev-vdW-DF2's tests of this slab with Cl, CO and an adatom, a finer k-mesh than the energies' moved an energy of adsorption by up to 0.02 eV (1.3%), a wider cell (where the site was the same) by 0.006 eV (0.4%), and more held layers by 0.03 eV (1.7%), where the percentages are of those energies' mean size. The clean slab has no moment in rev-vdW-DF2, but r²SCAN+rVV10 has a magnetic state that is 2 meV an atom lower, which isn't used.", "method": "Plane-wave PAW DFT in our DFT code. rev-vdW-DF2 made the structures and vibrations, from starts that learned potentials proposed, and r²SCAN+rVV10, optB88-vdW and RPBE are single points on those structures. optB88-vdW is close kin to rev-vdW-DF2, so their agreement shows little, and RPBE has no dispersion, so it binds large fragments too weakly. A star marks what is adsorbed. Each fragment is alone in its cell on a clean face, where a film that grows is crowded and rough. Energies are electronic, with no zero-point energy unless they say so. The slab is Rh72, with its lowest 36 atoms held, in a cell of 1.07 nm² by 25 Å, with a dipole correction. Its k-mesh is 2×2 shifted for structures and 3×3 for energies, which are extrapolated from a Gaussian smearing of 0.2 eV. Each energy had a search for lower electronic states. rev-vdW-DF2's also tested for a magnet, and the other methods have spin only where it found one. Wavenumbers are with the slab held still, so by the reduced mass the stretch of a bond to one of its atoms is too low, by up to about half where that atom is much the lighter. Reactants and products are each at their lowest found, and apart, from runs that aren't among those timed here. Atoms count as bonded within 1.22 times the sum of their covalent radii plus 0.1 Å, and hollows of different stacking aren't told apart.", "search": "The learned potential PET-MAD began 18 scans and 40 guesses with the bonds half made, and refined the lowest, which it also tried at 24 other places. Another learned potential climbed from 32 copies of the lowest tops. DFT tried 2 of the lowest paths, and a lower one may exist. Moves between sites and conformers are taken to be faster than the step. One calculator jumped between all these structures, which is the likely cause of any warning on its trajectory's energy.", "known_errors": ["Against 15 barriers of small molecules on Ru, Rh, Ir and NiAl, derived from measurements (three are those of functionals that match molecular beams, one of them RPBE), the mean absolute error was 0.41 eV (46% of the mean size) in rev-vdW-DF2, 0.50 (55%) in r²SCAN+rVV10, 0.35 (39%) in optB88-vdW and 0.16 (18%) in RPBE. On average rev-vdW-DF2 put the 7 from the gas 0.56 eV (77%) too low, the 5 splittings on the surface 0.29 eV (31%) too low and the 3 recombinations 0.28 eV (22%) too high. In rev-vdW-DF2, 29 differences between them of over 0.2 eV (0.87 on average) were 58% off, and 86% had the right sign. So rev-vdW-DF2 missed our pass mark (0.2 eV and 25%, with differences under 50% off and 85% right in sign). RPBE met it. Trends between faces are barely tested. No measured case had a halogen, a precursor or a large ligand, or was on Mo or a silicide.", "A random 162 steps were searched again on PET-MAD alone, about three times as hard and from another seed. In rev-vdW-DF2 its top was over 0.1 eV lower (about 14% of a typical barrier) in 24, and that much higher in 11. Only 10 of the lower ones were converged saddles that lead to the products, and those were at most 0.5 eV lower.", "As a test of the program alone, VASP made r²SCAN+rVV10 single points on the same structures for 1099 steps of smaller fragments without spin. Its barriers differed from our DFT code's by a mean 0.004 eV (0.6% of their mean size), and by at most 0.03."], "outcome": "The top is a saddle that was converged on DFT's forces, with a negative curvature along its mode. DFT relaxations from its two sides gave the structures before and after it. Those could stop at 0.05 eV/Å, so either may be a shelf and no true minimum.", "top_above_the_reactants_eV": {"rev-vdW-DF2": 1.72, "r²SCAN+rVV10": 1.76, "optB88-vdW": 1.8, "RPBE": 2.08, "range": "0.36 eV, 20% of their mean size (0.08 eV without RPBE)"}, "reaction_energy_eV": {"rev-vdW-DF2": 0.17, "r²SCAN+rVV10": 0.12, "optB88-vdW": 0.29, "RPBE": 0.52, "range": "0.40 eV, 145% of their mean size (0.17 eV without RPBE)", "signs": "agree"}, "rates": {"about": "By transition-state theory, at kT/h over the highest in free energy of the top and the two sides, with no tunnelling, diffusion or count of equivalent paths. Where two fragments meet, a constant is per site, and is to be multiplied by both coverages. The adsorbate's atoms vibrate harmonically on a rigid slab, with imaginary modes and those under 50 cm⁻¹ raised to that, which understates the entropy of what is loosely bound.", "°C": [200, 300, 400], "forward": {"rev-vdW-DF2_zero_point_change_to_the_top_eV": -0.19, "rev-vdW-DF2_prefactor_over_the_top_at_300_°C_per_s": "2.8e+12", "log10_rate_constant_per_s": {"rev-vdW-DF2": [-3.9, -1.0, 1.0], "r²SCAN+rVV10": [-4.3, -1.3, 0.7], "optB88-vdW": [-4.7, -1.7, 0.4], "RPBE": [-7.7, -4.2, -1.7], "range": [3.8, 3.2, 2.7], "range_without_RPBE": [0.8, 0.7, 0.6]}}, "backward": {"rev-vdW-DF2_zero_point_change_to_the_top_eV": -0.08, "rev-vdW-DF2_prefactor_over_the_top_at_300_°C_per_s": "3.3e+12", "log10_rate_constant_per_s": {"rev-vdW-DF2": [-3.1, -0.4, 1.5], "r²SCAN+rVV10": [-4.0, -1.1, 0.9], "optB88-vdW": [-2.7, 0.0, 1.8], "RPBE": [-3.2, -0.4, 1.5], "range": [1.3, 1.1, 0.9], "range_without_RPBE": [1.3, 1.1, 0.9]}}}, "in_rev-vdW-DF2": {"apart": {"cyclo[CCCH2CH2CHCHCHCH2]*": "C to 2 Rh (×2); C to 1 Rh (×3)", "O*": "O to 2 Rh", "cyclo[CCCH2CH2CCHCHCH2]*": "C to 2 Rh (×3); C to 1 Rh (×2)", "OH*": "O to 2 Rh"}, "along_the_path": {"before": {"eV_against_the_top_on_the_structures_mesh": -0.84, "parting_C9–H10_Å": 1.09, "forming_H10–O18_Å": 2.19, "bonded": "C to 2 Rh (×3); C to 1 Rh (×2); O to 2 Rh"}, "top": {"eV_against_the_top_on_the_structures_mesh": 0.0, "parting_C9–H10_Å": 1.37, "forming_H10–O18_Å": 1.19, "bonded": "C to 2 Rh (×2); C to 1 Rh (×3); O to 2 Rh"}, "after": {"eV_against_the_top_on_the_structures_mesh": -0.56, "parting_C9–H10_Å": 2.67, "forming_H10–O18_Å": 0.98, "bonded": "C to 2 Rh (×2); C to 1 Rh (×3); O to 2 Rh"}}, "at_the_top": {"bonds_to_the_slab_Å": {"C1–Rh(s)": [2.02, 2.05], "C2–Rh(s)": [2.08, 2.12], "C9–Rh(s)": [2.0], "C11–Rh(s)": [2.24], "C13–Rh(s)": [2.2], "O18–Rh(s)": [1.98, 2.02]}, "own_bonds_Å": {"C1–C2": 1.44, "C2–C3": 1.51, "C3–C6": 1.56, "C6–C9": 1.51, "C9–H10": 1.37, "C9–C11": 1.47, "C11–C13": 1.42, "C1–C15": 1.52, "C13–C15": 1.51, "H10–O18": 1.19}, "bader_charge_e": -0.95, "bader_charges_e": {"C1": -0.21, "C2": -0.18, "C3": 0.04, "C6": 0.05, "C9": -0.24, "C11": -0.11, "C13": -0.06, "C15": 0.04, "O18": -0.82}, "work_function_eV": {"clean": 5.15, "with_it": 4.46}, "d_band_centre_of_the_bonded_atoms_when_clean_eV": -1.73, "largest_move_of_a_slab_atom_Å": 0.27, "wavenumbers_cm-1": "1357i 107 131 170 186 230 268 297 313 327 349 383 393 460 483 494 566 634 679 699 730 782 797 831 877 893 934 965 986 1024 1085 1127 1138 1153 1166 1201 1230 1239 1277 1289 1306 1346 1366 1381 1399 1414 2700 2882 2895 2901 2909 2937 2975 3031", "structure_Å": "C1 0.00 0.00 0.62; C2 1.13 -0.88 0.72; C3 2.01 -0.88 1.95; H4 2.94 -1.43 1.74; H5 1.49 -1.42 2.76; C6 2.35 0.56 2.46; H7 3.40 0.53 2.80; H8 1.75 0.79 3.35; C9 2.19 1.69 1.47; H10 3.25 2.53 1.73; C11 1.14 2.71 1.56; H12 1.41 3.70 1.98; C13 -0.24 2.38 1.52; H14 -0.95 3.09 1.96; C15 -0.61 0.92 1.66; H16 -1.73 0.86 1.57; H17 -0.38 0.58 2.69; O18 4.01 3.42 1.48; Rh(s) -0.02 0.68 -1.32; Rh(s) -1.51 -1.16 -0.06; Rh(s) 2.06 -0.97 -1.18; Rh(s) 0.63 -2.77 0.01; Rh(s) 2.49 1.58 -0.50; Rh(s) 0.29 3.19 -0.46; Rh(s) 2.84 4.26 0.05; Rh(s) 4.96 2.44 0.04"}}, "run_times": ["a search for a fragment's poses with the learned potential PET-MAD (89 atoms): 586 s on 16 vCPUs (AMD EPYC).", "a search for a step's saddles with the learned potential PET-MAD (90 atoms): 1,392 s on 16 vCPUs (AMD EPYC).", "rev-vdW-DF2 search for a saddle and its ends in our DFT code, with the learned potential PET-MAD choosing the steps (90 atoms): 2,367 s on 16 vCPUs (Intel Xeon).", "rev-vdW-DF2 relaxation of a slab in our DFT code (72 atoms): 34 s on 16 vCPUs (AMD EPYC).", "rev-vdW-DF2 single point on a slab in our DFT code, with a search for lower electronic states, 3 runs (72 to 90 atoms): 25 to 407 s each on 16 vCPUs (AMD EPYC).", "r²SCAN+rVV10 single point on a slab in our DFT code, with a search for lower electronic states, 2 runs (72 to 90 atoms): 122 to 187 s each on 16 vCPUs (AMD EPYC).", "optB88-vdW single point on a slab in our DFT code, with a search for lower electronic states, 2 runs (72 to 90 atoms): 38 to 170 s each on 16 vCPUs (AMD EPYC, Intel Xeon).", "RPBE single point on a slab in our DFT code, with a search for lower electronic states, 2 runs (72 to 90 atoms): 29 to 128 s each on 16 vCPUs (AMD EPYC, Intel Xeon).", "searches for saddles and their ends with a learned potential, and not DFT (90 atoms): 19 s on one shared H100.", "rev-vdW-DF2 force constants of an adsorbate by finite differences in our DFT code, 3 runs (90 atoms): 903 to 4,315 s each on 16 vCPUs (Intel Xeon)."]}